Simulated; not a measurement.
{"formula": "ScAl", "space_group": "Pbam", "property": "Bader charges", "method": {"name": "r²SCAN, with Bader's analysis of the density", "program": "our DFT code", "known_error": "In our tests on over 100 crystals, our DFT code's and VASP's mean charges of an element differed by 0.01 e in the median, and by about 0.3 e at most, in perchlorates, where our DFT code's match a calculation with all the electrons."}, "notes": ["A Bader charge is not an oxidation state: in a salt it's usually smaller, and in an alloy it also counts how the atoms share the space.", "Our own script averages the atoms' charges, and gives any maximum of the density on a bond between two like atoms of a non-metal or metalloid to those atoms.", "Electrons between the atoms, as in an electride, count as an atom's unless the density has a maximum there."], "values": {"mean_charges_e": {"Sc": 1.29, "Al": -1.29}, "mean_basin_volumes_Å3": {"Sc": 12.8, "Al": 26.0}}, "structure": {"cell": {"a": 5.035, "b": 9.896, "c": 3.116}, "sites": [["Sc", "4g", 0.1826, 0.1378, 0], ["Al", "4h", 0.1755, 0.395, 0.5]], "relaxed_in": "r²SCAN", "starting_structure": "a calculated one from the Open Quantum Materials Database"}, "ground_state": {"method": "r²SCAN", "program": "our DFT code", "energy_above_hull_meV_per_atom": 0, "magnetic_order": "none"}, "run_times": {"this_property": ["Our DFT code, r²SCAN single point with Bader charges (8 atoms, 576 k-points): 14 s on 4 vCPUs (AMD EPYC)."]}}